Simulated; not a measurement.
{"formula": "CsRb3Hg2Pb2", "space_group": "Pm", "property": "band gap", "method": {"name": "HSE06, without phonons or spin–orbit coupling, but for the values that name the coupling", "program": "dft", "known_error": "In our tests on 27 semiconductors to which it gave under 1 eV, HSE06 missed the measured gap by 0.2 eV on average."}, "notes": ["The change that spin–orbit coupling makes to the gap is from HSE06 made self-consistent with it.", "Coordinates of k are in the reciprocal axes of the conventional cell."], "structure": {"cell": {"a": 7.101, "b": 7.13, "c": 7.357, "beta": 107.82}, "sites": [["Cs", "1a", 0, 0, 0], ["Rb", "1a", 0.3387, 0, 0.6661], ["Rb", "1b", 0.0308, 0.5, 0.3273], ["Rb", "1b", 0.6843, 0.5, 0.6567], ["Hg", "2c", 0.5206, 0.2505, 0.1592], ["Pb", "1a", 0.7642, 0, 0.4364], ["Pb", "1b", 0.2582, 0.5, 0.8953]], "relaxed_in": "r²SCAN", "starting_structure": "a calculated one from the Open Quantum Materials Database"}, "values": {"band_gap_eV": 0.5, "gap_type": "indirect", "valence_top_at": "zone-boundary point k = (0.5, 0, −0.5)", "conduction_bottom_at": "Γ", "least_direct_gap_eV": 0.58, "least_direct_gap_at": "Γ", "band_gap_with_spin_orbit_eV": 0.51, "least_direct_gap_with_spin_orbit_eV": 0.64}, "ground_state": {"method": "r²SCAN", "program": "dft", "energy_above_hull_meV_per_atom": 10, "band_gap_eV": 0.41, "band_gap_with_spin_orbit_eV": 0.41, "magnetic_order": "none"}, "notes_on_the_results": {"notes": ["The coupling changes the ground state's gap by at most a third, and on average narrows its direct gaps by under a third of the least one, so the bands are taken not to be inverted by it."]}, "run_times": {"this_property": ["HSE06 single point with band energies, 3 runs (8 atoms): from 19 s (3×3×3 k-mesh, bands at 8 k-points) to 63 s (12 k-points, bands at 7 k-points) on 16 vCPUs (Intel Xeon), summing to 1.8 min.", "HSE06+SOC single point with band energies (8 atoms, 3×3×3 k-mesh, bands at 3 k-points): 2.5 min on 32 vCPUs (Intel Xeon).", "Together these used 1.8 vCPU-hours."]}}